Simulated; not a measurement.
{"series": "Co adatoms on Pt(111), with a quarter monolayer of an adsorbate", "what_changes": "the adsorbate", "about": "These values are gathered from the members' own records, and the series may have further members that aren't given here. A pair of members is compared in the methods that have both. The methods disagree on it if two put it in opposite orders, each by more than any stated margin, and it's otherwise too close to tell if one is within that margin. Signs are counted likewise. A percentage is null where the mean size is within the margin. Agreement between methods doesn't show that they're right.", "quantities": [{"quantity": "barrier for hopping, in the easiest direction, in eV", "methods_and_checks": [{"for": ["none"], "about": "Plane-wave PAW in the DFT code. Sites and paths were searched on a learned potential that was corrected to each member's first method, and were converged in every semilocal one, while any hybrid's values are single points. A barrier for hopping is the highest saddle on the lowest route that was found from the adatom's lowest site to a copy of it, less that site's energy. On flat faces, mostly of metals, r²SCAN+rVV10's barriers have a median error of 26% against 87 measurements, which misses our mark of 20%."}, {"for": ["C", "N", "S", "Cl"], "about": "Plane-wave PAW in the DFT code. Sites and paths were searched on a learned potential that was corrected to each member's first method, and were converged in every semilocal one, while any hybrid's values are single points. A barrier for hopping is the highest saddle on the lowest route that was found from the adatom's lowest site to a copy of it, less that site's energy. On flat faces, mostly of metals, r²SCAN+rVV10's barriers have a median error of 26% against 87 measurements, which misses our mark of 20%. No strained, capped, alloyed or partly covered metal was among them."}], "members": [{"member": "none", "note": "Its own record lists a doubt.", "r²SCAN+rVV10": 0.159, "PBEsol": 0.232, "RPBE": 0.186}, {"member": "C", "note": "Its own record lists a doubt.", "r²SCAN+rVV10": 0.56, "PBEsol": 0.852, "RPBE": 0.646}, {"member": "N", "note": "Its own record lists a doubt.", "r²SCAN+rVV10": 0.582, "PBEsol": 0.404, "RPBE": 0.45}, {"member": "S", "note": "Its own record lists a doubt.", "r²SCAN+rVV10": 0.37, "PBEsol": 0.603, "RPBE": 0.429}, {"member": "Cl", "note": "Its own record lists a doubt. In RPBE its slab has a lower, reconstructed top layer, from which any adsorption energy counts.", "PBEsol": 0.367, "r²SCAN+rVV10": 0.32}], "agreement": {"margin": 0.02, "all methods": {"on_each_member's_sign": {"agree": 5, "disagree": 0}, "on_each_pair's_order": {"agree": 8, "disagree": 2}}, "PBEsol against r²SCAN+rVV10": {"on_each_member's_sign": {"agree": 5, "disagree": 0}, "on_each_pair's_order": {"agree": 8, "disagree": 2}, "mean_difference": 0.0934, "mean_absolute_difference_as_percent_of_the_mean_size": 41.3, "mean_absolute_difference_in_changes_between_members_as_percent_of_their_mean_size": 103.7}, "RPBE against r²SCAN+rVV10": {"on_each_member's_sign": {"agree": 4, "disagree": 0}, "on_each_pair's_order": {"agree": 5, "disagree": 1}, "mean_difference": 0.01, "mean_absolute_difference_as_percent_of_the_mean_size": 18.2, "mean_absolute_difference_in_changes_between_members_as_percent_of_their_mean_size": 47.0}}}, {"quantity": "adsorption energy, in eV", "methods_and_checks": ["Plane-wave PAW in the DFT code. Sites and paths were searched on a learned potential that was corrected to each member's first method, and were converged in every semilocal one, while any hybrid's values are single points. An adsorption energy is from the clean slab and the free atom, and is negative where the atom binds. Against 26 measured adsorption energies of metal atoms, nearly all on metals, r²SCAN+rVV10's median error is 26% (0.53 eV; always guessing the measured median gives 15%), and it binds too strongly in 21. That misses our mark of 10%."], "members": [{"member": "none", "note": "Its own record lists a doubt.", "r²SCAN+rVV10": -4.154, "PBEsol": -4.478, "RPBE": -3.414}, {"member": "C", "note": "Its own record lists a doubt.", "r²SCAN+rVV10": -4.061, "PBEsol": -4.587, "RPBE": -3.356}, {"member": "N", "note": "Its own record lists a doubt.", "r²SCAN+rVV10": -3.919, "PBEsol": -4.337, "RPBE": -3.14}, {"member": "O", "note": "Its own record lists a doubt, and the adatom is only metastable on the surface. A rearranged structure has an adsorption energy of -4.72 eV in r²SCAN+rVV10.", "r²SCAN+rVV10": -4.613, "PBEsol": -5.647, "RPBE": -4.596}, {"member": "S", "note": "Its own record lists a doubt.", "r²SCAN+rVV10": -3.496, "PBEsol": -4.025, "RPBE": -2.792}, {"member": "Cl", "note": "Its own record lists a doubt. In RPBE its slab has a lower, reconstructed top layer, from which any adsorption energy counts.", "PBEsol": -5.982, "r²SCAN+rVV10": -5.76, "RPBE": -4.823}, {"member": "I", "note": "Its own record lists a doubt, and the adatom is only metastable on the surface. A rearranged structure has an adsorption energy of -5.08 eV in PBEsol.", "PBEsol": -4.964, "r²SCAN+rVV10": -4.61, "RPBE": -3.966}], "agreement": {"margin": 0.02, "all methods": {"on_each_member's_sign": {"agree": 7, "disagree": 0}, "on_each_pair's_order": {"agree": 19, "disagree": 1, "too_close_to_tell": 1}}, "PBEsol against r²SCAN+rVV10": {"on_each_member's_sign": {"agree": 7, "disagree": 0}, "on_each_pair's_order": {"agree": 19, "disagree": 1, "too_close_to_tell": 1}, "mean_difference": -0.487, "mean_absolute_difference_as_percent_of_the_mean_size": 11.1, "mean_absolute_difference_in_changes_between_members_as_percent_of_their_mean_size": 34.6}, "RPBE against r²SCAN+rVV10": {"on_each_member's_sign": {"agree": 7, "disagree": 0}, "on_each_pair's_order": {"agree": 20, "disagree": 0, "too_close_to_tell": 1}, "mean_difference": 0.647, "mean_absolute_difference_as_percent_of_the_mean_size": 14.8, "mean_absolute_difference_in_changes_between_members_as_percent_of_their_mean_size": 35.1}}}]}